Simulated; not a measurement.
{"title": "On amorphous ZrF₄, one Zr atom takes 2 py", "sort": "ligand addition", "process": "A model of a step in thermal atomic layer etching. Materials and reagents are varied systematically, so this pair needn't be a known or workable etch.", "surface": "amorphous ZrF₄. The reacting atom is one of the top Zr atoms, chosen for its low coordination. It starts with 6 F as neighbours, of which 1 F is terminal.", "notation": "Each energy is that of its equation's right side less the left, so it's negative where energy is released. What isn't in square brackets is a gas. py is pyridine.", "series": [{"series": "On fluorides and fluorinated surfaces, a metal atom takes 2 py", "what_changes": "the surface", "here": "amorphous ZrF₄"}, {"series": "On surfaces of ZrF₄, a metal atom takes 2 py", "what_changes": "the face or the site", "here": "amorphous ZrF₄"}, {"series": "On amorphous ZrF₄, one Zr atom takes 2 of a neutral base", "what_changes": "the ligand", "here": "py"}, {"series": "On amorphous ZrF₄, one Zr atom takes one py after another", "what_changes": "their number", "here": 2}], "method": {"slab": "The slab is the lowest of 16 melts that were quenched within about 25 ps by the learned potential PET-MAD with D3(BJ). Both its sides were relaxed in r²SCAN+rVV10 before its lowest atoms were held. For this record DFT relaxed all but the 29 held atoms of the slab's 105 (Zr₂₁F₈₄), in a periodic cell of 11.80 by 11.80 Å at 90° (1.39 nm²) that is 32.5 Å high.", "dft": "Plane-wave PAW DFT in our DFT code, with a cutoff of 570 eV (around which the plane waves fade out), the Γ point alone, Gaussian smearing of 0.02 eV and a dipole correction. Each gas is one molecule in a box, at the same cutoff. Structures were converged on r²SCAN+rVV10's own forces, to 0.03 eV/Å unless a doubt says otherwise, by our optimiser, in which a learned potential only chooses the next point. Each energy is then a single point with a search for lower electronic states, magnetic ones included. The values in HSE06-D3(BJ), rev-vdW-DF2, RPBE and ωB97M-V are such single points on r²SCAN+rVV10's structures, and not those methods' own minima or saddles. RPBE has no dispersion term, so can put a state that dispersion binds, as it does a large adsorbed molecule, far too high.", "search": "Each changed surface was searched with the potential PET-MAD-S 1.6, learned from r²SCAN without spin, with D3(BJ) added, in 144 to 480 relaxations from random starts, short hot dynamics, ligands placed anew and hops of anions. Only forms in which every ligand is whole and bonded to the reacting atom, and no other metal atom has moved by over 1.6 Å, were counted. Those counts include a deeper search, from new starts and with more moves of anions, for the surface with 2 py on its Zr atom and the surface without its Zr atom and 4 F. Molecules' shapes and spins were searched with the learned potential OrbMol-v2. DFT relaxed the lowest one or few of each, and its own lowest is given. A lower form may exist."}, "known_errors": ["This sort of step hasn't been checked against measurements on surfaces.", "Those repeats were made without any deeper search. On halides, slabs with 1.5 to 2.1 times the atoms changed 12 cases' energies by 0.076 eV on average (2.1% of their mean size), and by at most 0.22. VASP, on the same structures and where it found the same total moments, changed 26 cases' energies by 0.035 eV on average (1.3% of their mean size), and by at most 0.18. A finer k-mesh changed 24 cases' energies by 0.007 eV on average (0.2% of their mean size), and by at most 0.08.", "With two or more ligands on the atom, one search alone can miss a far lower form. ", "Molecules and crystals passed our check of the changes between like cases, against measured or tabulated enthalpies, which include the vibrations that these energies lack. r²SCAN+rVV10's mean errors, with their shares of the enthalpies' mean size, were 0.17 eV (5%) for 19 sublimations of halides, 0.10 eV (9%) for 13 gaseous dimers and adducts, 0.31 eV (33%) for 9 gas reactions that each exchange two to four F for Cl (half of it from InF₃ alone) and 0.33 eV (35%) for 4 reactions that form gaseous acetylacetonates. In the first two groups its values mostly lie above the enthalpies. On r²SCAN+rVV10's structures the four shares were 4, 8, 50 and 52% in HSE06-D3(BJ); 11, 10, 39 and 46% in rev-vdW-DF2; 43, 42, 41 and 53% in RPBE; 4, 5, 35 and 24% in ωB97M-V.", "Energies are electronic ones, extrapolated to no smearing, with no zero-point, thermal or entropy terms and no spin–orbit coupling. They hold for this slab and coverage, and the slab's size wasn't varied for this case.", "These are differences between minima. No barrier was calculated, nor any decomposition of the ligands, and each gas is the one written molecule, though some would condense or form larger ones."], "doubts": ["An amorphous surface has many unlike sites, and this is one site of one small model."], "values": [{"quantity": "energy to take up the last ligand", "definition": "[the surface with 1 py on its Zr atom] + pyridine → [the surface with 2 py on its Zr atom]", "eV": {"r²SCAN+rVV10": -1.53, "HSE06-D3(BJ)": -1.61, "rev-vdW-DF2": -1.37, "RPBE": -0.41, "ωB97M-V": -1.56}, "agreement": "The 4 methods with dispersion agree on the sign, and span 0.24 eV, or 16% of r²SCAN+rVV10's value. RPBE, without dispersion, has the same sign as r²SCAN+rVV10."}, {"quantity": "energy for the atom to leave with its ligands", "definition": "[the surface with 2 py on its Zr atom] → [the surface without its Zr atom and 4 F] + ZrF₄(py)₂", "eV": {"r²SCAN+rVV10": 3.97, "HSE06-D3(BJ)": 3.84, "rev-vdW-DF2": 3.24, "ωB97M-V": 3.97}}, {"quantity": "energy for the atom to leave as its plain halide", "definition": "[the starting surface] → [the surface without its Zr atom and 4 F] + ZrF₄", "eV": {"r²SCAN+rVV10": 2.97, "HSE06-D3(BJ)": 2.73, "rev-vdW-DF2": 2.39, "ωB97M-V": 2.97}}, {"quantity": "energy of the whole removal from this site", "definition": "[the starting surface] + 2 pyridine → [the surface without its Zr atom and 4 F] + ZrF₄(py)₂", "eV": {"r²SCAN+rVV10": 0.82, "ωB97M-V": 0.81}}], "states": {"about": "All of these are r²SCAN+rVV10's, unless a key names another method. An atom's number is its place in the cell, and a bonded neighbour is any atom within about 1.3 times the sum of the covalent radii. A slab's gap and edges are those of the whole thin slab at its k-points, surface states and underside included, so they aren't the material's own. Where a molecule has no bound empty level, its LUMO is a state of its box. The dipole is the whole cell's, and is positive where its positive end is on top. Numbers differ from state to state. Positions are those of the reacting atom, its ligands and their bonded neighbours, or of the atoms around a vacancy, with the vacuum along +z.", "each": [{"state": "the starting surface", "formula": "Zr₂₁F₈₄", "bonded_neighbours_Å": {"Zr91": "F26 1.87, F61 2.02, F31 2.03, F56 2.04, F35 2.05, F71 2.12"}, "bonds_that_tie_it_to_the_surface_Å": {"Zr91": [2.02, 2.03, 2.04, 2.05, 2.12]}, "bader_charges_e": {"Zr91": 2.89}, "gap_eV": {"r²SCAN+rVV10": 5.57, "HSE06-D3(BJ)": 7.06}, "band_edges_from_the_vacuum_eV": {"r²SCAN+rVV10": {"highest_filled": -10.66, "lowest_empty": -5.09}, "HSE06-D3(BJ)": {"highest_filled": -11.84, "lowest_empty": -4.78}}, "dipole_e_Å": -0.31, "positions_Å": "F26 0.28 5.49 17.56; F31 -1.58 5.10 15.17; F35 2.39 5.20 15.39; F56 0.40 7.38 15.39; F61 0.55 3.36 15.47; F71 0.56 5.50 13.59; Zr91 0.37 5.36 15.69"}, {"state": "the surface with 1 py on its Zr atom", "formula": "Zr₂₁C₅H₅NF₈₄", "other_starts_relaxed_by_dft_lie_higher_by_eV": [0.0, 0.0, 0.06], "bonded_neighbours_Å": {"Zr91": "F26 1.90, F61 2.04, F56 2.08, F35 2.11, F31 2.13, F71 2.14, N106 2.31"}, "bonds_that_tie_it_to_the_surface_Å": {"Zr91": [2.04, 2.08, 2.11, 2.13, 2.14]}, "ligands'_bonds_to_metal_atoms_Å": ["py: N106–Zr91 2.31"], "rise_from_its_starting_place_Å": 0.05, "bader_charges_e": {"Zr91": 2.85, "N106": -1.36, "sum over the ligands": 0.18}, "gap_eV": {"r²SCAN+rVV10": 3.74, "HSE06-D3(BJ)": 4.49}, "dipole_e_Å": 0.63}, {"state": "the surface with 2 py on its Zr atom", "formula": "Zr₂₁C₁₀H₁₀N₂F₈₄", "other_starts_relaxed_by_dft_lie_higher_by_eV": [0.08, 0.1, 0.2, 0.32], "bonded_neighbours_Å": {"Zr91": "F63 1.92, F58 2.11, F31 2.11, F71 2.12, F56 2.13, F61 2.31, N106 2.38, N117 2.39"}, "bonds_that_tie_it_to_the_surface_Å": {"Zr91": [2.11, 2.11, 2.12, 2.13, 2.31]}, "ligands'_bonds_to_metal_atoms_Å": ["py: N106–Zr91 2.38", "py: N117–Zr91 2.39"], "rise_from_its_starting_place_Å": -0.04, "bader_charges_e": {"Zr91": 2.83, "N106": -1.35, "N117": -1.34, "sum over the ligands": 0.31}, "gap_eV": {"r²SCAN+rVV10": 4.02, "HSE06-D3(BJ)": 4.76}, "band_edges_from_the_vacuum_eV": {"r²SCAN+rVV10": {"highest_filled": -6.96, "lowest_empty": -2.95}, "HSE06-D3(BJ)": {"highest_filled": -7.38, "lowest_empty": -2.62}}, "dipole_e_Å": 1.28, "positions_Å": "F31 2.62 5.24 14.99; F56 0.48 7.37 15.34; F58 -1.35 4.88 15.00; F61 0.78 3.35 14.39; F63 0.63 3.77 16.85; F71 0.58 5.68 13.57; Zr91 0.61 5.27 15.65; N106 -0.92 5.95 17.34; C107 -1.14 7.23 17.69; C108 -2.24 7.62 18.43; C109 -3.16 6.66 18.83; C110 -2.92 5.33 18.50; C111 -1.79 5.02 17.76; H112 -0.42 7.96 17.35; H113 -2.38 8.67 18.66; H114 -4.05 6.94 19.37; H115 -3.61 4.54 18.77; H116 -1.59 4.00 17.46; N117 2.02 6.11 17.39; C118 2.50 5.25 18.30; C119 3.46 5.61 19.23; C120 3.94 6.91 19.23; C121 3.45 7.80 18.29; C122 2.49 7.37 17.40; H123 2.11 4.24 18.26; H124 3.82 4.87 19.93; H125 4.70 7.22 19.94; H126 3.80 8.82 18.23; H127 2.10 8.03 16.64"}, {"state": "pyridine", "formula": "C₅H₅N", "bader_charges_e": {"N1": -1.24}}, {"state": "the surface without its Zr atom and 4 F", "formula": "Zr₂₀F₈₀", "other_starts_relaxed_by_dft_lie_higher_by_eV": [0.04, 0.15, 0.18, 0.2], "bonded_neighbours_Å": {"F26": "Zr81 1.88", "F67": "Zr86 2.07, Zr82 2.27", "Zr81": "F26 1.88, F5 2.03, F22 2.06, F23 2.13, F55 2.13, F24 2.14, F15 2.39", "Zr82": "8 F at 1.87 to 2.27", "Zr86": "8 F at 2.04 to 2.71", "F34": "Zr90 1.88", "Zr100": "F20 1.88, F30 1.91, F47 2.07, F39 2.08, F45 2.10, F68 2.21", "Zr91": "F40 1.86, F33 2.06, F15 2.08, F19 2.12, F18 2.14, F1 2.26, F58 2.27"}, "gap_eV": {"r²SCAN+rVV10": 5.75, "HSE06-D3(BJ)": 7.24}, "dipole_e_Å": -0.05, "positions_Å": "F26 10.08 4.78 15.34; F34 16.35 15.96 15.55; F67 12.20 6.80 13.77; Zr81 9.21 3.91 13.92; Zr82 11.97 9.03 14.14; Zr86 11.76 6.28 11.81; Zr91 7.92 8.02 14.15; Zr100 13.15 12.91 14.83"}, {"state": "ZrF₄(py)₂", "formula": "ZrC₁₀H₁₀N₂F₄", "bonded_neighbours_Å": {"Zr1": "F3 1.92, F2 1.92, F5 1.97, F4 1.97, N6 2.46, N17 2.46"}, "bader_charges_e": {"Zr1": 2.77, "F2": -0.72, "F3": -0.72, "F4": -0.75, "F5": -0.75}, "homo_lumo_gap_eV": {"r²SCAN+rVV10": 4.79, "HSE06-D3(BJ)": 5.56}, "positions_Å": "Zr1 11.27 7.60 9.76; F2 12.52 7.06 8.40; F3 11.21 6.12 10.98; F4 9.59 7.27 8.79; F5 12.44 8.81 10.78; N6 9.65 8.72 11.23; C7 8.33 8.47 11.10; C8 7.39 9.01 11.95; C9 7.81 9.84 12.98; C10 9.17 10.09 13.12; C11 10.05 9.51 12.23; H12 8.06 7.82 10.28; H13 6.34 8.78 11.81; H14 7.09 10.28 13.67; H15 9.54 10.73 13.91; H16 11.12 9.67 12.29; N17 11.01 9.70 8.51; C18 10.06 9.84 7.58; C19 9.93 10.98 6.80; C20 10.83 12.02 6.99; C21 11.82 11.88 7.95; C22 11.88 10.71 8.69; H23 9.39 9.00 7.47; H24 9.15 11.04 6.06; H25 10.76 12.92 6.40; H26 12.55 12.66 8.13; H27 12.63 10.55 9.45"}, {"state": "ZrF₄", "formula": "ZrF₄", "bonded_neighbours_Å": {"Zr1": "F5 1.90, F3 1.90, F2 1.90, F4 1.90"}, "bader_charges_e": {"Zr1": 2.75, "F5": -0.69}}]}, "run_times": ["r²SCAN+rVV10 relaxation in our DFT code, with the learned potential PET-MAD choosing the steps, 20 runs (100 to 127 atoms): 66 to 511 s each on 16 vCPUs (AMD EPYC, Intel Xeon).", "r²SCAN+rVV10 single point in our DFT code, with a search for lower electronic states, 20 runs (100 to 127 atoms): 83 to 688 s each on 16 vCPUs (AMD EPYC, Intel Xeon).", "search for low forms with the learned potential PET-MAD and D3(BJ), 8 runs (100 to 127 atoms): 1,193 to 4,433 s each on 16 vCPUs (AMD EPYC, Intel Xeon).", "rev-vdW-DF2 single point in our DFT code, with a search for lower electronic states, 5 runs (100 to 127 atoms): 82 to 153 s each on 16 vCPUs (AMD EPYC, Intel Xeon, Intel Xeon 6975P-C).", "RPBE single point in our DFT code, with a search for lower electronic states, 5 runs (100 to 127 atoms): 38 to 93 s each on 16 vCPUs (AMD EPYC, Intel Xeon, Intel Xeon 6975P-C).", "HSE06-D3(BJ) single point in our DFT code, with a search for lower electronic states, 4 runs (100 to 127 atoms): 17 to 25 s each on one H100.", "ωB97M-V single point in our DFT code, with a search for lower electronic states, 4 runs (100 to 127 atoms): 43 to 83 s each on one H100.", "HSE06-D3(BJ) single point in our DFT code, with a search for lower electronic states (116 atoms): 855 s on 16 vCPUs (Intel Xeon).", "ωB97M-V single point in our DFT code, with a search for lower electronic states (116 atoms): 4,533 s on 16 vCPUs (Intel Xeon).", "search for a molecule's low forms with the learned potential OrbMol-v2, 3 runs (5 to 27 atoms): 13 to 131 s each on 8 vCPUs (AMD EPYC, Intel Xeon).", "r²SCAN+rVV10 relaxation of a molecule in our DFT code, with the learned potential OrbMol-v2 choosing the steps, 3 runs (5 to 27 atoms): 17 to 208 s each on 16 vCPUs (AMD EPYC, Intel Xeon).", "r²SCAN+rVV10 single point of a molecule in our DFT code, with a search for lower electronic states, 2 runs (5 to 11 atoms): 44 to 74 s each on 8 vCPUs (AMD EPYC).", "rev-vdW-DF2 single point of a molecule in our DFT code, with a search for lower electronic states, 2 runs (5 to 11 atoms): 20 to 30 s each on 8 vCPUs (AMD EPYC).", "RPBE single point of a molecule in our DFT code, with a search for lower electronic states, 2 runs (5 to 11 atoms): 12 to 16 s each on 8 vCPUs (AMD EPYC).", "HSE06-D3(BJ) single point of a molecule in our DFT code, with a search for lower electronic states (11 atoms): 37 s on 8 vCPUs (AMD EPYC).", "ωB97M-V single point of a molecule in our DFT code, with a search for lower electronic states (11 atoms): 92 s on 8 vCPUs (AMD EPYC).", "r²SCAN+rVV10 single point of a molecule in our DFT code, with a search for lower electronic states (27 atoms): 229 s on 16 vCPUs (AMD EPYC).", "rev-vdW-DF2 single point of a molecule in our DFT code, with a search for lower electronic states (27 atoms): 57 s on 16 vCPUs (Intel Xeon).", "RPBE single point of a molecule in our DFT code, with a search for lower electronic states (27 atoms): 49 s on 16 vCPUs (AMD EPYC 9755).", "HSE06-D3(BJ) single point of a molecule in our DFT code, with a search for lower electronic states (27 atoms): 132 s on 16 vCPUs (Intel Xeon).", "ωB97M-V single point of a molecule in our DFT code, with a search for lower electronic states (27 atoms): 479 s on 16 vCPUs (AMD EPYC).", "HSE06-D3(BJ) single point of a molecule in our DFT code, with a search for lower electronic states (5 atoms): 12 s on one H200.", "ωB97M-V single point of a molecule in our DFT code, with a search for lower electronic states (5 atoms): 14 s on one H200."]}